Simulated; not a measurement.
{"formula": "NaClO4", "space_group": "Cmcm", "property": "Seebeck coefficient against doping and temperature", "of": {"carriers": "electrons"}, "method": {"name": "Boltzmann equation at a constant relaxation time, on r²SCAN's bands with spin–orbit coupling", "program": "The DFT code and BoltzTraP2 26.3.1", "known_error": "In our only tests with gaps over 1 eV in r²SCAN, on three oxides and TiCoSb, whose gaps reach 2.2 eV, it fell short of all 14 measured coefficients, typically by a third."}, "notes": ["BoltzTraP2 interpolated the bands from 132 k-points that symmetry leaves distinct, and misses further points near the edges by about 1 meV.", "Each mass is that of one parabolic band with as many electrons and the same conductivity or Seebeck coefficient.", "The values without an axis are for grains of all orientations side by side.", "While one sign of carrier conducts, the coefficient depends on how the relaxation time changes with energy, and not on its length. The second set of values has scattering in proportion to the density of states, which in doped crystals missed measurements by more, nearly always falling short, and sometimes had the wrong sign.", "The highest power factor is sought among the dopings of 10¹⁷ to 10²¹ per cm³ that give the coefficient the carriers' own sign, and leave the Fermi level within 0.5 eV of the gap.", "Doping only moves the Fermi level in the static crystal's bands, which is crude at 10²¹ per cm³. Phonon drag and polarons are left out, and whether the crystal can be so doped or so heated isn't calculated.", "The remaining notes are on the crystal's structure and ground state.", "The gap in r²SCAN is typically 20 to 30% too narrow, by our tests."], "caution": "Some of these results are doubtful; see the notes after them.", "structure": {"cell": {"a": 7.051, "b": 6.375, "c": 7.044}, "sites": [["Na", "4c", 0, 0.1571, 0.25], ["Cl", "4c", 0, 0.6605, 0.25], ["O", "8f", 0, 0.2057, 0.5842], ["O", "8g", 0.1664, 0.5274, 0.25]], "relaxed_in": "r²SCAN", "starting_structure": "a measured one from the Crystallography Open Database"}, "values": {"net_doping_per_cm3": [1e+18, 1e+19, 1e+20, 1e+21], "seebeck_coefficient_microvolt_per_K": {"300 K": [-430, -237, -82, null], "600 K": [-520, -324, -144, null], "900 K": [-573, -376, -189, null]}, "seebeck_coefficient_with_scattering_by_density_of_states_microvolt_per_K": {"300 K": [-380, -192, -55, null], "600 K": [-471, -276, -104, null], "900 K": [-522, -326, -143, null]}, "seebeck_coefficient_by_axis_microvolt_per_K": {"a": {"300 K": [-430, -237, -82, null], "600 K": [-520, -323, -144, null], "900 K": [-573, -376, -188, null]}, "b": {"300 K": [-430, -237, -82, null], "600 K": [-520, -323, -144, null], "900 K": [-573, -375, -188, null]}, "c": {"300 K": [-430, -237, -82, null], "600 K": [-520, -324, -144, null], "900 K": [-574, -377, -190, null]}}, "conductivity_over_relaxation_time_1e18_per_ohm_m_s": {"300 K": [0.045, 0.45, 4.4, null], "600 K": [0.044, 0.44, 4.3, null], "900 K": [0.043, 0.43, 4.2, null]}, "conductivity_over_relaxation_time_by_axis_1e18_per_ohm_m_s": {"a": {"300 K": [0.045, 0.45, 4.3, null], "600 K": [0.043, 0.43, 4.2, null], "900 K": [0.042, 0.42, 4.1, null]}, "b": {"300 K": [0.046, 0.46, 4.5, null], "600 K": [0.045, 0.45, 4.4, null], "900 K": [0.043, 0.43, 4.2, null]}, "c": {"300 K": [0.045, 0.45, 4.4, null], "600 K": [0.044, 0.44, 4.3, null], "900 K": [0.043, 0.43, 4.2, null]}}, "fermi_level_above_the_conduction_band_bottom_eV": {"300 K": [-0.06, 0.0, 0.12, null], "600 K": [-0.18, -0.06, 0.1, null], "900 K": [-0.32, -0.14, 0.07, null]}, "conductivity_mass_in_electron_masses": {"300 K": [0.62, 0.62, 0.64, null], "600 K": [0.64, 0.64, 0.66, null], "900 K": [0.66, 0.66, 0.68, null]}, "seebeck_mass_in_electron_masses": {"300 K": [0.61, 0.61, 0.62, null], "600 K": [0.61, 0.61, 0.62, null], "900 K": [0.62, 0.62, 0.62, null]}, "highest_power_factor_over_relaxation_time_1e10_W_per_m_K2_s": {"300 K": 3.2, "600 K": 8.9, "900 K": 16}, "doping_at_that_power_factor_per_cm3": {"300 K": 4e+19, "600 K": 1e+20, "900 K": 2e+20}, "seebeck_coefficient_at_that_power_factor_microvolt_per_K": {"300 K": -130, "600 K": -136, "900 K": -137}, "gap_of_these_bands_eV": 6.63}, "ground_state": {"method": "r²SCAN", "program": "dft", "energy_above_hull_meV_per_atom": 66, "magnetic_order": "none"}, "notes_on_the_results": {"notes": ["The bands have a gap of 6.63 eV, against a gap of 6.63 eV without spin–orbit coupling.", "Within 0.3 eV of their bottom, the conduction bands have minima at Γ (one valley).", "A null Seebeck coefficient at one doping is where the Fermi level would lie over 0.5 eV beyond the gap, which wasn't calculated."]}, "run_times": {"this_property": ["r²SCAN+SOC single point with band energies, 3 runs (12 atoms, 72 k-points): from 11 s (bands at 17 k-points) to 21 s (bands at 55 k-points) on 16 vCPUs (Intel Xeon), summing to 47 s.", "BoltzTraP2, band interpolation and Boltzmann transport (12 atoms, 8 bands, 132 irreducible k-points): 5 s on 4 vCPUs (AMD EPYC).", "BoltzTraP2, band interpolation and search for valleys (12 atoms, 8 bands, 132 irreducible k-points): 3 s on 4 vCPUs (AMD EPYC).", "Together these used 13 vCPU-minutes."]}}